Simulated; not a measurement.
{"formula": "Ag2P2O7", "space_group": "C2/m", "property": "refractive index and optical absorption", "method": {"name": "r²SCAN by independent particles, moved to HSE06's gap, without excitons, local fields, phonons or spin–orbit coupling", "program": "dft", "known_error": "We have no test on magnets, and in our tests on 54 other crystals with direct gaps over 1.2 eV, it missed the refractive index measured below the gap by 3% on average."}, "notes": ["The onsets share the error of HSE06's gap. We have no test on such magnets, and in our tests on 44 magnetic insulators of 3d metals HSE06 missed the measured gap by 0.7 eV on average.", "The remaining notes are on the crystal's structure and ground state.", "r²SCAN can choose the wrong magnetic order, or give one to a crystal that really has none."], "caution": "Some of these results are doubtful; see the notes after them.", "structure": {"cell": {"a": 7.206, "b": 8.866, "c": 4.581, "beta": 107.92}, "sites": [["Ag", "4g", 0, 0.3053, 0], ["P", "4i", 0.1974, 0, 0.4163], ["O", "2c", 0, 0, 0.5], ["O", "4i", 0.3637, 0, 0.7248], ["O", "8j", 0.2069, 0.1434, 0.2424]], "relaxed_in": "r²SCAN", "starting_structure": "a calculated one, made by putting other elements into a structure from the Materials Project or the Crystallography Open Database and relaxing it with the learned potential PET-OMat"}, "values": {"refractive_index_at_long_wavelengths": 2.32, "electronic_permittivity": 5.38, "refractive_index_at_589_nm": 3.66, "refractive_index_at_589_nm_by_polarisation": {"at 26° from a": 1.83, "at 44° from c": 3.46, "along b": 4.99}, "birefringence_at_long_wavelengths": 1.01, "birefringence_at_589_nm": 3.15, "abbe_number": null, "onset_of_direct_absorption_at_1_per_μm_eV": 2.17, "onset_above_band_gap_eV": 0.07, "onset_of_direct_absorption_at_10_per_μm_eV": 2.21, "direct_absorption_at_589_nm_per_μm": 0, "efficiency_of_an_ideal_solar_cell_0.5_μm_thick_by_direct_absorption_percent": 19.0}, "ground_state": {"method": "r²SCAN", "program": "dft", "energy_above_hull_meV_per_atom": 9, "magnetic_order": "antiferromagnetic"}, "notes_on_the_results": {"notes": ["Every transition is moved up by 1.38 eV, which makes the least direct gap 2.11 eV, as in HSE06. That is also its band gap, to within 0.02 eV.", "The transition across r²SCAN's least direct gap is forbidden or nearly so: its Kane energy 2|p|²/m is under 0.01 eV. No transition at that point up to 3.0 eV higher has a mean Kane energy of 1 eV. But absorption is strong just above that gap, so the transition across the least direct gap doesn't describe the edge.", "The polarisations' onsets lie close together: their spread, from where one reaches 1 per μm to where all do, is 0.05 eV.", "Up to 9 eV, the mean ε₂, smoothed, has peaks of 16 at 2.3 eV, 4.2 at 3.3 eV and 0.73 at 6.3 eV.", "The mean index doesn't rise from 656 nm to 486, where it is 2.97 and 1.34, so it has no Abbe number.", "Sunlight (AM1.5G) offers 12.6 mA/cm² above the band gap of 2.09 eV, of which a film 500 nm thick on a mirror, with no reflection at its front, absorbs 11.5. With only the radiative loss of a perfect absorber with that gap, a film's efficiency would be 19.0%. That is as uncertain as the absorption near the edge.", "The shift exceeds the gap that it corrects, so the strength of the absorption near the edge is uncertain. Where that absorption is strong, the index is uncertain too, even at long wavelengths. In a magnet one shift for all transitions is crude, and those within an ion's own shell, which colour many such crystals, are missing. Local fields, which are strong in a molecule or a molecular ion, would lower the index most along its bonds, and can halve the birefringence.", "The remaining notes are on the crystal's structure and ground state.", "The crystal lies 9 meV per atom above another structure of this formula, one built by analogy with a form of Pd₂P₂O₇, in space group C2/c.", "Without a U, the gap in r²SCAN of a compound with moments on an open d shell can be several times too narrow."]}, "run_times": {"this_property": ["HSE06 single point with band energies (22 atoms, 45 k-points, bands at 5 k-points, spin-polarised): 6.9 min on 16 vCPUs (AMD EPYC).", "r²SCAN single point with independent-particle optics, 2 runs (22 atoms, 144 k-points, spin-polarised): 38 s (1 k-point for the optics, 28 empty bands) and 25 min (62 empty bands) on 16 vCPUs (AMD EPYC).", "Together these used 8.7 vCPU-hours."]}}